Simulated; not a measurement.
{"formula": "AgCuHgGeTe4", "space_group": "I-4", "property": "relaxed structure and formation energy", "method": {"name": "r²SCAN+rVV10", "program": "dft", "known_error": "On compounds with a large volume per atom in our tests, it missed measured formation enthalpies by 0.06 eV per atom and volumes by 1.7% on average. Its competing phases and elements may have used any of our builds. Put on one zero, their energies agreed within 0.13 meV per atom in nine of ten, but about one magnetic run in fifty ended in another state."}, "notes": ["A learned potential took the relaxation's first steps, and DFT finished it. No distortion of lower symmetry was looked for, except any that an order of spins or orbitals brings, so the crystal may be unstable against one.", "The values with spin–orbit coupling rest on a further run, with no atom moved. All the others leave it out.", "The hull is built from a list of measured and predicted phases of these elements, in the same method. Most of those were relaxed by a learned potential and then loosely by DFT, which in a few left the potential's cell as it was.", "In our tests the cohesive energies of 22 transition metals missed by 0.4 eV per atom on average, and a compound carries its elements' errors in proportion.", "Our list of phases has no other structure of this formula, so none was compared.", "r²SCAN+rVV10 puts Cu's and Ag's filled d levels too high, so such a compound's gap is typically 0.6 to 1.1 eV too narrow, and can close."], "caution": "Some of these results are doubtful; see the notes after them.", "structure": {"cell": {"a": 6.292, "c": 12.058}, "sites": [["Ag", "2a", 0, 0, 0], ["Cu", "2b", 0, 0, 0.5], ["Hg", "2c", 0, 0.5, 0.25], ["Ge", "2d", 0, 0.5, 0.75], ["Te", "8g", 0.2211, 0.2521, 0.6177]], "relaxed_in": "r²SCAN+rVV10", "before_relaxation": {"source": "a calculated one from the Open Quantum Materials Database", "space_group": "I-4", "cell": {"a": 6.405, "c": 12.222}, "sites": [["Ag", "2a", 0, 0, 0], ["Cu", "2b", 0, 0, 0.5], ["Hg", "2c", 0, 0.5, 0.25], ["Ge", "2d", 0, 0.5, 0.75], ["Te", "8g", 0.2203, 0.2529, 0.617]]}}, "values": {"formation_energy_eV_per_atom": -0.105, "energy_above_hull_meV_per_atom": 8, "cohesive_energy_eV_per_atom": 2.87, "band_gap_eV": 0.0, "states_at_fermi_level_per_eV_per_atom": 0.03, "unenhanced_sommerfeld_coefficient_mJ_per_K2_per_mol_of_atoms": 0.08, "density_g_per_cm3": 6.64, "volume_Å3_per_atom": 29.83, "magnetic_order": "none", "formation_energy_with_spin_orbit_eV_per_atom": -0.105, "band_gap_with_spin_orbit_eV": 0.0, "states_at_fermi_level_with_spin_orbit_per_eV_per_atom": 0.03, "dimensions_of_bonding": 3, "is_polar": false, "nearest_neighbours_Å": {"Cu–Te": 2.54, "Ge–Te": 2.63, "Ag–Te": 2.74, "Hg–Te": 2.85}, "neighbours": {"Ag": "4 Te at 2.74 Å [AgTe₄ tetrahedron, angles 106 to 118°]", "Cu": "4 Te at 2.54 Å [CuTe₄ tetrahedron]", "Hg": "4 Te at 2.85 Å [HgTe₄ tetrahedron]", "Ge": "4 Te at 2.63 Å [GeTe₄ tetrahedron, angles 105 to 112°]", "Te": "1 Cu at 2.54 Å, 1 Ge at 2.63 Å, 1 Ag at 2.74 Å and 1 Hg at 2.85 Å"}, "lowest_mixture_of_other_formulas": [{"formula": "Hg2GeTe4", "space_group": "I-4", "share_of_atoms": 0.438, "formation_energy_eV_per_atom": -0.128, "structure_is_by_analogy": true}, {"formula": "Cu3GeTe4", "space_group": "I-42m", "share_of_atoms": 0.333, "formation_energy_eV_per_atom": -0.117, "structure_is_by_analogy": true}, {"formula": "Ag2Te", "space_group": "P2_1/c", "share_of_atoms": 0.188, "formation_energy_eV_per_atom": -0.081, "structure_is_from": "the Materials Project"}, {"formula": "GeTe", "space_group": "R-3m", "share_of_atoms": 0.042, "formation_energy_eV_per_atom": -0.069, "structure_is_from": "Alexandria"}], "energy_above_that_mixture_meV_per_atom": 8}, "notes_on_the_results": {"notes": ["The states at the Fermi level are averaged over about 0.1 eV. Its bands overlap so little that this average may be what gives it most of them, so they and the Sommerfeld coefficient are only rough.", "Through its 4 Te, Ag shares corners with 4 Cu, 4 Hg and 4 Ge. Through its 4 Te, Cu shares corners with 4 Ag, 4 Hg and 4 Ge. Through its 4 Te, Hg shares corners with 4 Ag, 4 Cu and 4 Ge. Through its 4 Te, Ge shares corners with 4 Ag, 4 Cu and 4 Hg.", "The formation energy is relative to fcc Ag, fcc Cu, solid Hg, diamond Ge and trigonal Te.", "No lower state came from starting with parallel spins.", "It has no gap, as the valence and conduction bands overlap, by at least 0.11 eV.", "With spin–orbit coupling it has no gap, as the valence and conduction bands overlap by at least 0.27 eV. Without it there is none, as they overlap by at least 0.11 eV. The two overlaps come from different k-points, so a change in them needn't all be the coupling's."]}, "run_times": {"relaxation_and_ground_state": ["The learned potential PET-MAD, first guess at the structure, which DFT may not use (8 atoms): 14 s on 4 vCPUs (AMD EPYC).", "r²SCAN+rVV10 single point, 4 runs (8 atoms): from 7 s (128 k-points, light settings) to 15 s (128 k-points, spin-polarised, light settings) on 4 vCPUs (AMD EPYC), summing to 43 s.", "r²SCAN+rVV10 single point (8 atoms, 432 k-points): 12 s on 16 vCPUs (AMD EPYC).", "r²SCAN+rVV10 relaxation (8 atoms, 144 k-points, 5 steps): 7 s on 16 vCPUs (AMD EPYC).", "r²SCAN+rVV10 single point with band energies, 2 runs (8 atoms, 200 k-points): 16 s (bands at 144 k-points) and 33 s (bands at 476 k-points) on 16 vCPUs (AMD EPYC).", "r²SCAN+rVV10 single point with band energies, 2 runs (8 atoms, 200 k-points): 18 s (bands at 8 k-points) and 18 s (bands at 15 k-points) on 4 vCPUs (AMD EPYC).", "r²SCAN+rVV10 single point with density of states (8 atoms, 75 k-points, 600-point k-mesh for the density of states): 15 s on 16 vCPUs (AMD EPYC).", "r²SCAN+rVV10+SOC single point with density of states (8 atoms, 75 k-points, 600-point k-mesh for the density of states): 75 s on 16 vCPUs (AMD EPYC).", "r²SCAN+rVV10+SOC single point with band energies (8 atoms, 75 k-points, bands at 10 k-points): 13 s on 16 vCPUs (AMD EPYC).", "Together these used 52 vCPU-minutes."]}}